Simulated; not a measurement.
{"material": "amorphous Ge₁₅Se₇₅Te₁₀", "family": "selector and phase-change alloys", "design": {"base": "Se", "second": "Ge", "second_percent": 15, "third": "Te", "third_percent": 10, "fourth": null, "fourth_percent": 0}, "nominal_atomic_percent": {"Ge": 15.0, "Se": 75.0, "Te": 10.0}, "method": "One cell of this glass, which learned potentials quenched from the melt and DFT then relaxed. One cell's values scatter about the glass's. The melts were cooled under a load, which was chosen to bring six trial glasses near their measured densities. So fast a quench leaves more disorder than a real glass has, and the composition may really crystallise or unmix. VASP then calculated the cells in r²SCAN+rVV10 at one k-point, without spin. A cell counts as relaxed if no force is over 0.15 eV/Å. A learned potential proposes how the ions follow a strain or a field, and directions in which it slides are pinned. That can leave one cell's modulus a fifth too high. The moduli are Voigt's averages, an upper bound. Neighbours are counted within 0.4 Å of the sum of their covalent radii but not across four-membered rings, and their means are over the atoms. The mean bond length averages each kind of bond's median. The formation energy is from the elements' crystals and molecules, whose runs had their own cutoff and k-meshes, with no correction. The electrons' responses are plain r²SCAN's. The spectrum is of independent electrons on a finer mesh, with the empty bands raised by HSE06's shift. Tauc's line is fitted where α is 100,000 to 400,000 per cm. The index is at 1550 nm, from that spectrum alone. The index leaves out the defects' absorption, below the Tauc gap or under 0.25 eV in r²SCAN. A nearly gapless cell's index can be a fifth from the others'.", "check_against_measurements": {"summary": "Against measurements on chalcogenide films and glasses, this method's mean error, and its root-mean-square error in a change, were: density 3% low and 4% (32 cases, and 1 with no value); Young's modulus 14% low and 20% (32 cases); index 7% high and 11% (18 cases); dielectric constant κ 4% high and 24% (8 cases, and 2 with no value); Tauc gap 22% low and 29% (27 cases). Over amorphous materials of all sorts, they were 1% high and 2% for 50 bond lengths, and 1% high and 13% for 53 coordination numbers. Between like materials the Tauc gap did no better than predicting no change. There were too few cases to judge dielectric constant κ. No formation energy or thermal conductivity was compared.", "properties": {"density": {"bar": "met", "least_change_taken_as_resolved": "10%"}, "Young's modulus": {"bar": "missed, with an error in a change of 20%, against a bar of 13% and 44% for predicting no change", "least_change_taken_as_resolved": "22%"}, "refractive index": {"bar": "missed, with an error in a change of 11%, against a bar of 3.5% and 22% for predicting no change", "least_change_taken_as_resolved": "13%"}, "mean bond length": {"bar": "missed, with an error in a change of 2.7% among films, against a bar of 2% and 22% for predicting no change", "least_change_taken_as_resolved": "4%"}, "mean coordination number": {"bar": "missed, with an error in a change of 13% (15% among films), against a bar of 10% and 69% for predicting no change", "least_change_taken_as_resolved": "17%"}}, "failed": {"Tauc gap, between like materials": "an error in a change of 29%, against a bar of 9% and 24% for predicting no change"}}, "atoms_in_the_cell": {"Ge": 15, "Se": 75, "Te": 10}, "density_g_per_cm3": 4.373, "youngs_modulus_gpa": 14.094, "mean_coordination": 2.3, "mean_bond_length_angstrom": 2.407, "formation_energy_ev_per_atom": -0.05, "bulk_modulus_gpa": 10.995, "shear_modulus_gpa": 5.478, "failures": [], "structure_from_the_learned_potential": {"cubic_cell_side_angstrom": 14.602, "positions_angstrom": {"Ge": [[9.192, 7.414, 1.814], [0.752, 4.022, 2.706], [8.154, 12.91, 10.52], [12.146, 9.426, 7.581], [9.355, 3.809, 1.622], [3.448, 3.386, 12.438], [12.086, 9.478, 12.936], [13.562, 3.645, 6.213], [3.866, 9.11, 9.18], [9.796, 0.897, 3.311], [14.358, 6.987, 6.093], [10.177, 9.614, 9.935], [4.091, 6.496, 10.652], [7.238, 6.03, 3.518], [0.7, 7.145, 2.522]], "Se": [[11.346, 5.086, 9.47], [4.999, 6.75, 12.871], [11.945, 12.799, 6.37], [2.199, 7.877, 10.306], [8.364, 5.262, 12.071], [14.32, 13.641, 9.453], [2.67, 1.078, 9.055], [10.753, 8.025, 11.605], [10.893, 13.441, 2.92], [0.143, 8.561, 4.362], [11.668, 0.406, 12.885], [0.053, 2.532, 4.425], [4.709, 10.32, 14.249], [5.275, 0.468, 3.562], [4.84, 0.143, 12.595], [8.97, 0.938, 5.544], [2.505, 5.636, 3.003], [12.477, 5.642, 5.568], [2.716, 11.343, 13.699], [1.452, 8.831, 1.014], [7.52, 13.716, 5.497], [0.53, 4.243, 7.923], [6.123, 13.48, 9.343], [11.481, 3.907, 11.587], [10.151, 9.51, 1.299], [0.644, 7.957, 13.559], [1.686, 5.664, 6.464], [10.099, 5.703, 0.413], [0.36, 1.305, 9.525], [10.733, 1.046, 10.727], [6.402, 10.647, 6.785], [5.476, 7.38, 8.923], [0.776, 12.16, 3.165], [14.349, 9.687, 12.262], [7.938, 13.856, 12.722], [12.249, 8.721, 0.591], [3.543, 4.233, 10.184], [6.206, 9.831, 4.513], [14.417, 1.896, 14.551], [0.505, 12.962, 7.352], [12.645, 13.852, 4.414], [7.245, 3.811, 2.729], [1.655, 2.283, 1.337], [5.245, 1.261, 0.0], [6.83, 7.541, 1.716], [2.955, 10.036, 7.195], [2.684, 1.113, 12.272], [5.417, 3.49, 13.791], [3.997, 13.31, 4.498], [5.758, 6.112, 5.354], [12.416, 10.592, 5.536], [12.881, 5.346, 12.732], [11.078, 11.625, 12.821], [12.065, 10.954, 9.39], [13.726, 5.516, 1.799], [12.081, 2.026, 7.046], [9.076, 2.125, 14.565], [8.101, 0.742, 1.608], [13.219, 0.313, 1.191], [2.631, 1.187, 6.709], [9.431, 6.747, 4.077], [7.569, 4.413, 10.01], [4.845, 10.759, 10.587], [4.077, 3.062, 6.275], [9.967, 8.475, 7.838], [6.705, 2.317, 10.813], [1.891, 4.85, 13.45], [3.112, 11.839, 2.903], [8.178, 11.989, 14.165], [7.214, 7.28, 12.327], [8.084, 10.527, 10.589], [12.914, 13.126, 12.399], [14.007, 8.114, 8.139], [11.041, 2.91, 3.06], [10.173, 13.739, 9.539]], "Te": [[3.998, 2.673, 3.789], [10.125, 3.405, 8.102], [4.398, 8.116, 4.568], [2.701, 12.022, 11.069], [14.31, 12.608, 0.889], [0.435, 4.983, 11.352], [6.098, 12.016, 0.977], [3.005, 12.508, 7.831], [8.718, 11.583, 6.493], [6.642, 1.179, 8.475]]}}, "structure_relaxed_by_dft": {"cubic_cell_side_angstrom": 14.655, "positions_angstrom": {"Ge": [[9.245, 7.456, 1.756], [0.786, 4.021, 2.874], [8.122, 12.928, 10.48], [12.21, 9.453, 7.734], [9.454, 3.866, 1.527], [3.363, 3.282, 12.45], [12.15, 9.478, 13.135], [13.669, 3.743, 6.4], [3.898, 9.122, 9.238], [9.878, 0.902, 3.165], [14.457, 7.071, 6.125], [10.223, 9.618, 10.125], [4.074, 6.484, 10.749], [7.325, 6.074, 3.494], [0.588, 7.14, 2.53]], "Se": [[11.312, 5.046, 9.873], [4.945, 6.655, 12.985], [11.777, 12.846, 6.423], [2.204, 7.923, 10.365], [8.298, 5.202, 12.096], [14.424, 13.89, 9.504], [2.866, 1.093, 8.899], [10.65, 8.081, 11.916], [10.967, 13.46, 2.906], [0.023, 8.613, 4.333], [11.679, 0.336, 12.999], [0.167, 2.596, 4.67], [4.49, 10.322, 14.309], [5.325, 0.566, 3.383], [4.818, 0.053, 12.463], [9.133, 1.027, 5.433], [2.463, 5.752, 3.052], [12.564, 5.698, 5.667], [2.587, 11.496, 13.749], [1.213, 8.881, 1.027], [7.619, 13.917, 5.583], [0.615, 4.444, 8.055], [6.169, 13.603, 9.206], [11.475, 3.811, 11.959], [10.096, 9.6, 1.275], [0.723, 7.837, 13.589], [1.751, 5.744, 6.465], [10.185, 5.781, 0.326], [0.496, 1.405, 8.92], [10.763, 1.0, 10.83], [6.383, 10.88, 6.686], [5.508, 7.363, 9.054], [0.796, 12.185, 3.122], [14.384, 9.556, 12.336], [7.846, 13.896, 12.671], [12.316, 8.996, 0.818], [3.514, 4.233, 10.245], [6.22, 9.983, 4.448], [14.517, 1.99, 0.072], [0.271, 12.679, 7.571], [12.637, 13.867, 4.508], [7.36, 3.852, 2.678], [1.689, 2.256, 1.535], [5.116, 1.072, 14.535], [6.872, 7.586, 1.699], [3.134, 10.035, 7.156], [2.64, 1.017, 12.135], [5.322, 3.339, 13.819], [4.035, 13.501, 4.436], [5.831, 6.205, 5.326], [12.349, 10.633, 5.664], [12.908, 5.391, 12.895], [11.111, 11.601, 12.859], [12.137, 10.931, 9.591], [13.759, 5.396, 1.87], [12.259, 2.116, 7.379], [9.113, 2.204, 14.497], [8.176, 0.773, 1.464], [13.29, 0.376, 1.27], [3.33, 1.076, 6.605], [9.54, 6.782, 4.015], [7.429, 4.439, 10.008], [4.788, 10.835, 10.65], [4.406, 3.175, 6.158], [10.1, 8.383, 8.066], [6.636, 2.292, 10.684], [1.738, 4.594, 13.572], [3.144, 11.924, 2.96], [8.082, 12.01, 14.116], [7.159, 7.204, 12.411], [8.058, 10.542, 10.521], [12.94, 13.114, 12.518], [14.162, 8.224, 8.168], [11.172, 2.895, 2.916], [10.193, 13.76, 9.607]], "Te": [[4.123, 2.799, 3.672], [10.239, 3.473, 8.282], [4.48, 8.19, 4.456], [2.58, 11.981, 11.054], [14.388, 12.749, 0.867], [0.353, 5.086, 11.464], [5.993, 12.023, 0.839], [2.836, 12.465, 7.823], [8.766, 11.685, 6.434], [7.011, 1.148, 8.341]]}}, "run_times": ["melt and quench on a learned NEP in LAMMPS, and an anneal on PET-MAD-S 1.6, 6 runs (100 atoms): 1,051 to 1,116 s each on 4 vCPUs (AMD EPYC).", "r²SCAN+rVV10 relaxation in VASP, 6 runs (100 atoms): 512 to 1,817 s each on 16 vCPUs (AMD EPYC).", "r²SCAN response to a field in VASP, 4 runs (100 atoms): 1,012 to 2,303 s each on 16 vCPUs (AMD EPYC, Intel Xeon).", "r²SCAN+rVV10 force constants in VASP, 4 runs (100 atoms): 459 to 954 s each on 16 vCPUs (AMD EPYC).", "r²SCAN+rVV10 elastic constants in VASP, 6 runs (100 atoms): 657 to 1,423 s each on 16 vCPUs (AMD EPYC, Intel Xeon).", "HSE06 levels in VASP, 4 runs (100 atoms): 156 to 353 s each on 16 vCPUs (AMD EPYC, Intel Xeon).", "r²SCAN optical spectrum in VASP, 4 runs (100 atoms): 467 to 977 s each on 16 vCPUs (AMD EPYC)."]}